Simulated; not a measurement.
{"formula": "Ag4Au2Sn", "space_group": "C2/m", "property": "relaxed structure and formation energy", "method": {"name": "r²SCAN", "program": "dft", "known_error": "On alloys and other crystals with few anions or none in our tests, it missed measured formation enthalpies by 0.05 eV per atom and volumes by 1.5% on average. Its competing phases and elements may have used any of our builds. Put on one zero, their energies agreed within 0.13 meV per atom in nine of ten, but about one magnetic run in fifty ended in another state."}, "notes": ["A learned potential took the relaxation's first steps, and DFT finished it. No distortion of lower symmetry was looked for, except any that an order of spins or orbitals brings, so the crystal may be unstable against one.", "The values with spin–orbit coupling rest on a further run, with no atom moved. All the others leave it out.", "The hull is built from a list of measured and predicted phases of these elements, in the same method. Most of those were relaxed by a learned potential and then loosely by DFT, which in a few left the potential's cell as it was.", "In our tests the cohesive energies of 22 transition metals missed by 0.4 eV per atom on average, and a compound carries its elements' errors in proportion.", "The states at the Fermi level are averaged over about 0.1 eV.", "The formation energy is relative to fcc Ag, fcc Au and grey Sn.", "Our list of phases has no other structure of this formula, so none was compared.", "r²SCAN puts grey tin, the reference for Sn, about 0.1 eV per atom too far below white tin, the metal (against the real difference in Mehl et al., arXiv:2010.07168). So a metal's formation energy can be about 0.1 eV too high for each Sn atom, as our fit to measured intermetallics also finds, with a wide scatter. That changes its energy above the hull only where elemental Sn is a competing phase."], "caution": "Some of these results are doubtful; see the notes after them.", "values": {"formation_energy_eV_per_atom": 0.005, "energy_above_hull_meV_per_atom": 78, "cohesive_energy_eV_per_atom": 3.08, "band_gap_eV": 0.0, "states_at_fermi_level_per_eV_per_atom": 0.21, "unenhanced_sommerfeld_coefficient_mJ_per_K2_per_mol_of_atoms": 0.5, "density_g_per_cm3": 11.99, "volume_Å3_per_atom": 18.68, "magnetic_order": "none", "formation_energy_with_spin_orbit_eV_per_atom": 0.01, "band_gap_with_spin_orbit_eV": 0.0, "states_at_fermi_level_with_spin_orbit_per_eV_per_atom": 0.22, "dimensions_of_bonding": 3, "is_polar": false, "nearest_neighbours_Å": {"Au–Sn": 2.8, "Ag–Ag": 2.83}, "neighbours": {"Ag": "4 Ag at 2.83 to 2.89 Å, 4 Au (2 at 2.84, 1 at 2.89 and 1 at 3.44 Å) and 2 Sn at 2.92 and 3.00 Å", "Au": "2 Sn at 2.80 and 3.05 Å, 8 Ag (4 at 2.84, 2 at 2.89 and 2 at 3.44 Å) and 1 Au at 2.90 Å", "Sn": "4 Au (2 at 2.80 and 2 at 3.05 Å) and 8 Ag (4 at 2.92 and 4 at 3.00 Å)"}, "lowest_mixture_of_other_formulas": [{"formula": "Ag3Au", "space_group": "Pm-3m", "share_of_atoms": 0.762, "formation_energy_eV_per_atom": -0.059, "structure_is_from": "the Materials Project"}, {"formula": "Au2Sn3", "space_group": "Pnma", "share_of_atoms": 0.238, "formation_energy_eV_per_atom": -0.115, "structure_is_from": "our own calculations"}], "energy_above_that_mixture_meV_per_atom": 78}, "structure": {"cell": {"a": 6.62, "b": 7.987, "c": 5.083, "beta": 103.34}, "sites": [["Ag", "8j", 0.1003, 0.3191, 0.7782], ["Au", "4i", 0.2242, 0, 0.5964], ["Sn", "2a", 0, 0, 0]], "relaxed_in": "r²SCAN", "before_relaxation": {"source": "a calculated one from the Alexandria database", "space_group": "C2/m", "cell": {"a": 5.712, "b": 9.132, "c": 5.297, "beta": 97.14}, "sites": [["Ag", "8j", 0.1097, 0.2856, 0.7634], ["Au", "4i", 0.2577, 0, 0.5798], ["Sn", "2a", 0, 0, 0]]}}, "notes_on_the_results": {"notes": ["The crystal's relaxation moved far from the starting structure.", "No lower state came from starting with parallel spins."]}, "run_times": {"relaxation_and_ground_state": ["The learned potential PET-MAD, first guess at the structure, which DFT may not use (7 atoms): 12 s on 4 vCPUs (AMD EPYC).", "r²SCAN single point, 5 runs (7 atoms): from 9 s to 28 s (both of those: 240 k-points, spin-polarised, light settings) on 4 vCPUs, summing to 86 s.", "r²SCAN relaxation, 3 runs (7 atoms): from 9 s (288 k-points, 2 steps) to 30 s (672 k-points, 15 steps) on 16 vCPUs (AMD EPYC), summing to 57 s.", "r²SCAN single point with band energies (7 atoms, 360 k-points, bands at 462 k-points): 12 s on 16 vCPUs (Intel Xeon).", "r²SCAN single point with density of states (7 atoms, 144 k-points, 1,152-point k-mesh for the density of states): 9 s on 16 vCPUs (AMD EPYC).", "r²SCAN+SOC single point with density of states (7 atoms, 144 k-points, 1,152-point k-mesh for the density of states): 27 s on 16 vCPUs (AMD EPYC).", "Together these used 35 vCPU-minutes."]}}